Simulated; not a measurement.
{"formula": "HfTi5Zn6", "space_group": "Immm", "property": "magnetic ground state among collinear orders", "method": {"name": "r²SCAN", "program": "dft", "known_error": "On metals with no moment on V to Ni or in an f shell in our tests, it told rightly whether a magnet has a net moment or is an antiferromagnet in 4 of 7, gave moments to 7 of 18 that have no magnetic order, and made weak magnets' moments several times too large. Its competing phases and elements may have used any of our builds. Put on one zero, their energies agreed within 0.13 meV per atom in nine of ten, but about one magnetic run in fifty ended in another state."}, "notes": ["The moments are spins alone, and a site's is that within a sphere whose radius is about 0.4 of its atom's shortest bond.", "A label such as Ti2 counts that element's sites, in the structure's order.", "The values with spin–orbit coupling rest on a further run, with no atom moved and the spins started along c. All the others leave it out."], "caution": "Some of these results are doubtful; see the notes after them.", "values": {"magnetic_order": "antiferromagnetic", "kind_of_order_is_decided_in_this_method": false, "net_moment_μB_per_formula_unit": 0.0, "site_moments_μB": {"Ti2": [0.21, -0.21], "Ti3": [0.5, -0.5]}, "with_spin_orbit": {"sizes_of_spin_moments_μB": {"Ti": {"from": 0.0, "to": 0.51}}}, "without_it_on_the_same_k_points": {"sizes_of_spin_moments_μB": {"Ti": {"from": 0.0, "to": 0.52}}}, "list_of_orders": [{"order": "the ground state's order (spins opposed in half of the Ti2–Ti3 pairs at 3.15 Å and all of the Ti3–Ti3 pairs at 4.38 Å)", "energy_meV_per_magnetic_atom": -0.7}, {"order": "no moments", "energy_meV_per_magnetic_atom": 0}]}, "structure": {"cell": {"a": 4.455, "b": 6.326, "c": 13.343}, "sites": [["Hf", "2a", 0, 0, 0], ["Ti", "2d", 0.5, 0, 0.5], ["Ti", "4i", 0, 0, 0.3301], ["Ti", "4j", 0.5, 0, 0.1628], ["Zn", "4h", 0, 0.2325, 0.5], ["Zn", "8l", 0, 0.2586, 0.1698]], "relaxed_in": "r²SCAN", "starting_structure": "a calculated one from the Alexandria database"}, "ground_state": {"method": "r²SCAN", "program": "dft", "energy_above_hull_meV_per_atom": 35}, "notes_on_the_results": {"notes": ["By their coarse meshes of k-points, the list's energies can be several meV off.", "The magnetic order is undecided, since the lowest states are too close to rank with confidence. The values are for one of them. Spins are opposed in all of the Ti3–Ti3 pairs at 4.34 Å and in none at 4.46 Å. The spins form alternating (001) layers, 2.3 to 4.3 Å apart. Only some starts reach its moments, and DFT often gives such a metal moments that the real one lacks, so this one's may not be real.", "This is the lowest state found from 13 collinear starts. The list's distances and energies, per magnetic atom, are from rougher runs with fewer k-points, on the structure relaxed from parallel spins. With the two compared states relaxed and with the full k-points, this state lies 1.5 meV per magnetic atom below the state without moments. The atoms that count as magnetic here are 2/5 of the Ti."]}}